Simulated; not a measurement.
{"formula": "LiPuZrSe4", "space_group": "Imma", "property": "Bader charges", "method": {"name": "r²SCAN+rVV10, with Bader's analysis of the density", "program": "our DFT code", "known_error": "In our tests on over 100 crystals, our DFT code's and VASP's mean charges of an element differed by 0.01 e in the median, and by about 0.3 e at most, in perchlorates, where our DFT code's match a calculation with all the electrons."}, "notes": ["A Bader charge is not an oxidation state: in a salt it's usually smaller, and in an alloy it also counts how the atoms share the space.", "Our own script averages the atoms' charges, and gives any maximum of the density on a bond between two like atoms of a non-metal or metalloid to those atoms.", "Electrons between the atoms, as in an electride, count as an atom's unless the density has a maximum there.", "The values leave out spin–orbit coupling.", "The remaining notes are on the crystal's structure and ground state.", "A partly filled 5f shell has several states in r²SCAN, and a calculation can end in one that is up to 0.1 eV per atom above the lowest, with another gap and another ranking of the magnetic orders.", "r²SCAN puts the filled 5f levels of plutonium too high and the empty ones too low, which can close a gap, and then makes its magnetic order unreliable.", "r²SCAN+rVV10 can give a metal moments that are too large, or that the real one lacks, and can choose the wrong order."], "caution": "The crystal's structure or ground state is in some doubt; see the notes after the results.", "values": {"mean_charges_e": {"Li": 0.9, "Pu": 1.73, "Zr": 2.06, "Se": -1.17}, "mean_basin_volumes_Å3": {"Li": 4.2, "Pu": 21.2, "Zr": 13.6, "Se": 37.0}}, "structure": {"cell": {"a": 7.813, "b": 8.351, "c": 11.494}, "sites": [["Li", "4e", 0, 0.25, 0.6279], ["Pu", "4a", 0, 0, 0], ["Zr", "4c", 0.25, 0.25, 0.25], ["Se", "8h", 0, 0.0239, 0.2519], ["Se", "8i", 0.252, 0.25, 0.017]], "relaxed_in": "r²SCAN+rVV10", "starting_structure": "a calculated one from the Alexandria database"}, "ground_state": {"method": "r²SCAN+rVV10", "program": "our DFT code", "energy_above_hull_meV_per_atom": 47, "magnetic_order": "ferromagnetic", "kind_of_order_is_decided_in_this_method": false}, "notes_on_the_results": {"notes": ["The remaining notes are on the crystal's structure and ground state.", "The ground state's moments on plutonium are the spins alone, without the orbital moments that spin–orbit coupling brings. The real moments on plutonium, and their order, may be quite different, or they may vanish.", "The magnetic order is undecided, since the lowest states are too close to rank with confidence.", "The ground state's bands, in r²SCAN+rVV10, touch or overlap only slightly, and that functional can close a real gap.", "Spin–orbit coupling takes the ground state's density of states at the Fermi level from 0.03 to 0.21 per eV per atom."]}, "run_times": {"this_property": ["Our DFT code, r²SCAN+rVV10 single point with Bader charges (14 atoms, 288 k-points, spin-polarised): 3.3 min on 16 vCPUs (Intel Xeon)."]}}